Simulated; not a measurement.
{"material": "amorphous GaTaO₄ on GaN", "family": "amorphous insulators on GaN and silicon carbide", "design": {"channel": "GaN", "host": "Ta", "guest": "Ga", "share": 0.5, "nitrogen": 0}, "what": "one periodic stack of amorphous GaTaO₄ and GaN(0001), with two interfaces", "formula": "Ga139Ta19H18N120O85", "method": "Quenched from the melt with the learned potential PET-MAD, and partly relaxed in r²SCAN with the channel's inner planes held. The barriers use this stack's line-up, HSE06 edges for the channel, and dielectric-dependent PBE0 edges for the vibrating glass. The channel is two mirrored halves, whose backs are capped with hydrogen and face each other across a gap.", "check_against_measurements": {"summary": "Barriers for holes were compared with 18 photoemission values from three groups, mostly of simple oxides on GaN. A change of insulator within one group's values was 0.63 eV off, against 1.03 eV for predicting no change, but among the metal oxides alone it was hardly better than predicting no change. Barriers for electrons failed the same check (1.6 eV off, no better than no change), and oxynitrides, the interface's own dipole and the other properties are unchecked.", "properties": {"barrier for holes": {"bar": "missed, with an error in a change of 0.63 eV, where 0.5 was allowed and predicting no change gives 1.03", "least_change_taken_as_resolved": "0.65 eV"}}, "failed": {"barrier for electrons": "an error in a change of 1.63 eV, against a bar of 0.50 and 1.60 for predicting no change"}}, "known_limit": "Against 12 measured cases on GaN and SiC, ten of this method's conduction edges were within about 0.8 eV, as often high as low. MgO's was about 3 eV too low, and that of an oxide of Al and Ti 1.5 eV too high. So a change in the barrier for electrons between insulators was no better than predicting none.", "caveats": ["By our own rule, a cell is partly crystallised if its cations' strongest Bragg peak is over half a perfect crystal's. Glassy ones have 0.15 to 0.4 of it, and some lie between.", "The hybrid's gaps of these glasses can miss those of real films by about 2 eV either way. Silica's is 9.9 eV against a measured 8.9 (Afanas'ev and Stesmans, 2000), and MgO's barriers on GaN are 2.3 eV for holes and 0.1 for electrons, against a measured 1.2 and 2.8 (Supardan and colleagues, 2019)."], "against_photoemission": "This very pair wasn't compared. In the check's Ga₂O₃ on GaN, the insulator's conduction edge over the channel's valence edge is 0.38 eV below one group's measured value, and the barrier for holes is within 0.1 eV of one group's measured value. In the check's Ta₂O₅ on GaN, the insulator's conduction edge over the channel's valence edge is 0.78 eV above one group's measured value, and the barrier for holes is 0.44 eV above one group's measured value. This design may miss by another amount.", "quench_ps": 13.8, "partly_crystallised": false, "strongest_bragg_peak_of_the_cations": 0.286, "barriers_ev": {"electrons": 1.908, "holes": 1.039}, "r2scan_gap_at_one_k_point_ev": 2.189, "largest_force_left_ev_angstrom": 0.131, "structure_from_learned_potential": {"lattice_angstrom": [[9.567, 5.524, 0.0], [-9.567, 5.524, 0.0], [0.0, 0.0, 47.385]], "sites_fractional": [["Ga", 0.9998, 0.5012, 0.5922], ["Ga", 0.165, 0.833, 0.5917], ["Ga", 0.0005, 0.0049, 0.5921], ["Ga", 0.1666, 0.3339, 0.5912], ["Ga", 0.3307, 0.6669, 0.5893], ["Ga", 0.3349, 0.166, 0.5919], ["Ga", 0.4996, 0.4988, 0.589], ["Ga", 0.6633, 0.8359, 0.5922], ["Ga", 0.4983, 0.9999, 0.5931], ["Ga", 0.6643, 0.3336, 0.5926], ["Ga", 0.8328, 0.6658, 0.5913], ["Ga", 0.8311, 0.1663, 0.5938], ["N", 0.1636, 0.6669, 0.5776], ["N", 0.3319, 0.9974, 0.5787], ["N", 0.1696, 0.1685, 0.5786], ["N", 0.3319, 0.4984, 0.5773], ["N", 0.4983, 0.8356, 0.5779], ["N", 0.4993, 0.332, 0.5775], ["N", 0.6685, 0.6713, 0.5784], ["N", 0.8311, 0.0008, 0.5791], ["N", 0.6664, 0.1675, 0.5795], ["N", 0.8321, 0.4982, 0.5785], ["N", 0.9982, 0.8363, 0.5792], ["N", 0.9969, 0.3322, 0.5792], ["Ga", 0.1658, 0.6667, 0.5369], ["Ga", 0.3335, 0.9994, 0.5375], ["Ga", 0.1675, 0.167, 0.5374], ["Ga", 0.3328, 0.4993, 0.5366], ["Ga", 0.5002, 0.8344, 0.5371], ["Ga", 0.5001, 0.3326, 0.5368], ["Ga", 0.6676, 0.6682, 0.5371], ["Ga", 0.8329, 0.0003, 0.5377], ["Ga", 0.6669, 0.1668, 0.538], ["Ga", 0.8331, 0.4992, 0.5374], ["Ga", 0.9998, 0.834, 0.5376], ["Ga", 0.999, 0.3329, 0.5377], ["N", 0.0, 0.5, 0.5238], ["N", 0.1667, 0.8333, 0.5238], ["N", 0.0, 0.0, 0.5238], ["N", 0.1667, 0.3333, 0.5238], ["N", 0.3333, 0.6667, 0.5238], ["N", 0.3333, 0.1667, 0.5238], ["N", 0.5, 0.5, 0.5238], ["N", 0.6667, 0.8333, 0.5238], ["N", 0.5, 0.0, 0.5238], ["N", 0.6667, 0.3333, 0.5238], ["N", 0.8333, 0.6667, 0.5238], ["N", 0.8333, 0.1667, 0.5238], ["Ga", 0.0, 0.5, 0.4825], ["Ga", 0.1667, 0.8333, 0.4825], ["Ga", 0.0, 0.0, 0.4825], ["Ga", 0.1667, 0.3333, 0.4825], ["Ga", 0.3333, 0.6667, 0.4825], ["Ga", 0.3333, 0.1667, 0.4825], ["Ga", 0.5, 0.5, 0.4825], ["Ga", 0.6667, 0.8333, 0.4825], ["Ga", 0.5, 0.0, 0.4825], ["Ga", 0.6667, 0.3333, 0.4825], ["Ga", 0.8333, 0.6667, 0.4825], ["Ga", 0.8333, 0.1667, 0.4825], ["N", 0.1667, 0.6667, 0.469], ["N", 0.3333, 1.0, 0.469], ["N", 0.1667, 0.1667, 0.469], ["N", 0.3333, 0.5, 0.469], ["N", 0.5, 0.8333, 0.469], ["N", 0.5, 0.3333, 0.469], ["N", 0.6667, 0.6667, 0.469], ["N", 0.8333, 1.0, 0.469], ["N", 0.6667, 0.1667, 0.469], ["N", 0.8333, 0.5, 0.469], ["N", 0.0, 0.8333, 0.469], ["N", 1.0, 0.3333, 0.469], ["Ga", 0.1667, 0.6667, 0.4277], ["Ga", 0.3333, 1.0, 0.4277], ["Ga", 0.1667, 0.1667, 0.4277], ["Ga", 0.3333, 0.5, 0.4277], ["Ga", 0.5, 0.8333, 0.4277], ["Ga", 0.5, 0.3333, 0.4277], ["Ga", 0.6667, 0.6667, 0.4277], ["Ga", 0.8333, 1.0, 0.4277], ["Ga", 0.6667, 0.1667, 0.4277], ["Ga", 0.8333, 0.5, 0.4277], ["Ga", 0.0, 0.8333, 0.4277], ["Ga", 1.0, 0.3333, 0.4277], ["N", 0.0, 0.5, 0.4142], ["N", 0.1667, 0.8333, 0.4142], ["N", 0.0, 0.0, 0.4142], ["N", 0.1667, 0.3333, 0.4142], ["N", 0.3333, 0.6667, 0.4142], ["N", 0.3333, 0.1667, 0.4142], ["N", 0.5, 0.5, 0.4142], ["N", 0.6667, 0.8333, 0.4142], ["N", 0.5, 0.0, 0.4142], ["N", 0.6667, 0.3333, 0.4142], ["N", 0.8333, 0.6667, 0.4142], ["N", 0.8333, 0.1667, 0.4142], ["Ga", 0.0, 0.5, 0.3729], ["Ga", 0.1667, 0.8333, 0.3729], ["Ga", 0.0, 0.0, 0.3729], ["Ga", 0.1667, 0.3333, 0.3729], ["Ga", 0.3333, 0.6667, 0.3729], ["Ga", 0.3333, 0.1667, 0.3729], ["Ga", 0.5, 0.5, 0.3729], ["Ga", 0.6667, 0.8333, 0.3729], ["Ga", 0.5, 0.0, 0.3729], ["Ga", 0.6667, 0.3333, 0.3729], ["Ga", 0.8333, 0.6667, 0.3729], ["Ga", 0.8333, 0.1667, 0.3729], ["N", 0.1667, 0.6667, 0.3594], ["N", 0.3333, 1.0, 0.3594], ["N", 0.1667, 0.1667, 0.3594], ["N", 0.3333, 0.5, 0.3594], ["N", 0.5, 0.8333, 0.3594], ["N", 0.5, 0.3333, 0.3594], ["N", 0.6667, 0.6667, 0.3594], ["N", 0.8333, 1.0, 0.3594], ["N", 0.6667, 0.1667, 0.3594], ["N", 0.8333, 0.5, 0.3594], ["N", 0.0, 0.8333, 0.3594], ["N", 1.0, 0.3333, 0.3594], ["H", 0.3333, 1.0, 0.3378], ["H", 0.1667, 0.1667, 0.3378], ["H", 0.3333, 0.5, 0.3378], ["H", 0.5, 0.8333, 0.3378], ["H", 0.6667, 0.6667, 0.3378], ["H", 0.6667, 0.1667, 0.3378], ["H", 0.8333, 0.5, 0.3378], ["H", 0.0, 0.8333, 0.3378], ["H", 1.0, 0.3333, 0.3378], ["Ga", 0.9998, 0.4949, 0.9997], ["Ga", 0.1684, 0.8295, 0.9993], ["Ga", 0.9975, 0.9982, 0.0017], ["Ga", 0.1646, 0.3288, 0.0005], ["Ga", 0.3301, 0.6629, 0.0023], ["Ga", 0.3268, 0.158, 0.9972], ["Ga", 0.5015, 0.4978, 0.9965], ["Ga", 0.6641, 0.8289, 0.0026], ["Ga", 0.4992, 0.9963, 0.0023], ["Ga", 0.6687, 0.3284, 0.0027], ["Ga", 0.834, 0.6642, 0.001], ["Ga", 0.8325, 0.1643, 0.0013], ["N", 0.1628, 0.662, 0.0141], ["N", 0.3321, 0.9989, 0.0135], ["N", 0.1666, 0.1638, 0.0134], ["N", 0.3359, 0.4959, 0.0121], ["N", 0.4968, 0.8287, 0.015], ["N", 0.4957, 0.3279, 0.011], ["N", 0.6639, 0.6577, 0.0139], ["N", 0.8321, 0.9987, 0.0147], ["N", 0.6648, 0.1614, 0.0149], ["N", 0.8362, 0.4994, 0.0142], ["N", 0.0012, 0.8315, 0.013], ["N", 0.0008, 0.3305, 0.0144], ["Ga", 0.1656, 0.6661, 0.0549], ["Ga", 0.3328, 0.0004, 0.0546], ["Ga", 0.1673, 0.1665, 0.0547], ["Ga", 0.3345, 0.4993, 0.0543], ["Ga", 0.4997, 0.8328, 0.0556], ["Ga", 0.4984, 0.3327, 0.0537], ["Ga", 0.6657, 0.6643, 0.0548], ["Ga", 0.8334, 0.0003, 0.0554], ["Ga", 0.6666, 0.1658, 0.0556], ["Ga", 0.8347, 0.5006, 0.0551], ["Ga", 0.0005, 0.8329, 0.0547], ["Ga", 0.0004, 0.3334, 0.0551], ["N", 0.0, 0.5, 0.0683], ["N", 0.1667, 0.8333, 0.0683], ["N", 0.0, 0.0, 0.0683], ["N", 0.1667, 0.3333, 0.0683], ["N", 0.3333, 0.6667, 0.0683], ["N", 0.3333, 0.1667, 0.0683], ["N", 0.5, 0.5, 0.0683], ["N", 0.6667, 0.8333, 0.0683], ["N", 0.5, 0.0, 0.0683], ["N", 0.6667, 0.3333, 0.0683], ["N", 0.8333, 0.6667, 0.0683], ["N", 0.8333, 0.1667, 0.0683], ["Ga", 0.0, 0.5, 0.1096], ["Ga", 0.1667, 0.8333, 0.1096], ["Ga", 0.0, 0.0, 0.1096], ["Ga", 0.1667, 0.3333, 0.1096], ["Ga", 0.3333, 0.6667, 0.1096], ["Ga", 0.3333, 0.1667, 0.1096], ["Ga", 0.5, 0.5, 0.1096], ["Ga", 0.6667, 0.8333, 0.1096], ["Ga", 0.5, 0.0, 0.1096], ["Ga", 0.6667, 0.3333, 0.1096], ["Ga", 0.8333, 0.6667, 0.1096], ["Ga", 0.8333, 0.1667, 0.1096], ["N", 0.1667, 0.6667, 0.1231], ["N", 0.3333, 1.0, 0.1231], ["N", 0.1667, 0.1667, 0.1231], ["N", 0.3333, 0.5, 0.1231], ["N", 0.5, 0.8333, 0.1231], ["N", 0.5, 0.3333, 0.1231], ["N", 0.6667, 0.6667, 0.1231], ["N", 0.8333, 1.0, 0.1231], ["N", 0.6667, 0.1667, 0.1231], ["N", 0.8333, 0.5, 0.1231], ["N", 0.0, 0.8333, 0.1231], ["N", 1.0, 0.3333, 0.1231], ["Ga", 0.1667, 0.6667, 0.1644], ["Ga", 0.3333, 1.0, 0.1644], ["Ga", 0.1667, 0.1667, 0.1644], ["Ga", 0.3333, 0.5, 0.1644], ["Ga", 0.5, 0.8333, 0.1644], ["Ga", 0.5, 0.3333, 0.1644], ["Ga", 0.6667, 0.6667, 0.1644], ["Ga", 0.8333, 1.0, 0.1644], ["Ga", 0.6667, 0.1667, 0.1644], ["Ga", 0.8333, 0.5, 0.1644], ["Ga", 0.0, 0.8333, 0.1644], ["Ga", 1.0, 0.3333, 0.1644], ["N", 0.0, 0.5, 0.1779], ["N", 0.1667, 0.8333, 0.1779], ["N", 0.0, 0.0, 0.1779], ["N", 0.1667, 0.3333, 0.1779], ["N", 0.3333, 0.6667, 0.1779], ["N", 0.3333, 0.1667, 0.1779], ["N", 0.5, 0.5, 0.1779], ["N", 0.6667, 0.8333, 0.1779], ["N", 0.5, 0.0, 0.1779], ["N", 0.6667, 0.3333, 0.1779], ["N", 0.8333, 0.6667, 0.1779], ["N", 0.8333, 0.1667, 0.1779], ["Ga", 0.0, 0.5, 0.2192], ["Ga", 0.1667, 0.8333, 0.2192], ["Ga", 0.0, 0.0, 0.2192], ["Ga", 0.1667, 0.3333, 0.2192], ["Ga", 0.3333, 0.6667, 0.2192], ["Ga", 0.3333, 0.1667, 0.2192], ["Ga", 0.5, 0.5, 0.2192], ["Ga", 0.6667, 0.8333, 0.2192], ["Ga", 0.5, 0.0, 0.2192], ["Ga", 0.6667, 0.3333, 0.2192], ["Ga", 0.8333, 0.6667, 0.2192], ["Ga", 0.8333, 0.1667, 0.2192], ["N", 0.1667, 0.6667, 0.2327], ["N", 0.3333, 1.0, 0.2327], ["N", 0.1667, 0.1667, 0.2327], ["N", 0.3333, 0.5, 0.2327], ["N", 0.5, 0.8333, 0.2327], ["N", 0.5, 0.3333, 0.2327], ["N", 0.6667, 0.6667, 0.2327], ["N", 0.8333, 1.0, 0.2327], ["N", 0.6667, 0.1667, 0.2327], ["N", 0.8333, 0.5, 0.2327], ["N", 0.0, 0.8333, 0.2327], ["N", 1.0, 0.3333, 0.2327], ["H", 0.3333, 1.0, 0.2543], ["H", 0.1667, 0.1667, 0.2543], ["H", 0.3333, 0.5, 0.2543], ["H", 0.5, 0.8333, 0.2543], ["H", 0.6667, 0.6667, 0.2543], ["H", 0.6667, 0.1667, 0.2543], ["H", 0.8333, 0.5, 0.2543], ["H", 0.0, 0.8333, 0.2543], ["H", 1.0, 0.3333, 0.2543], ["O", 0.5613, 0.6193, 0.8923], ["O", 0.4725, 0.6316, 0.8231], ["Ga", 0.126, 0.1481, 0.9423], ["Ga", 0.7974, 0.4556, 0.7144], ["O", 0.1106, 0.2232, 0.9071], ["O", 0.0933, 0.1258, 0.6824], ["O", 0.0523, 0.0587, 0.8627], ["O", 0.5604, 0.8484, 0.9207], ["O", 0.0236, 0.524, 0.6311], ["Ga", 0.965, 0.2457, 0.8911], ["O", 0.1381, 0.6722, 0.766], ["O", 0.6369, 0.6511, 0.6707], ["O", 0.7441, 0.4272, 0.788], ["O", 0.7093, 0.9424, 0.8163], ["O", 0.628, 0.3722, 0.8587], ["Ta", 0.4315, 0.9881, 0.864], ["O", 0.004, 0.4716, 0.9608], ["O", 0.4485, 0.7985, 0.776], ["Ta", 0.6279, 0.8068, 0.8874], ["O", 0.2899, 0.3321, 0.8524], ["Ga", 0.5698, 0.2973, 0.8929], ["O", 0.3238, 0.1215, 0.7458], ["Ga", 0.8182, 0.8348, 0.9492], ["O", 0.1256, 0.0041, 0.9126], ["O", 0.4878, 0.9758, 0.9635], ["O", 0.6283, 0.1365, 0.6765], ["Ta", 0.0076, 0.1841, 0.6545], ["O", 0.521, 0.517, 0.6274], ["O", 0.2576, 0.8469, 0.8467], ["O", 0.8228, 0.5303, 0.6786], ["O", 0.2067, 0.9596, 0.8022], ["O", 0.3223, 0.5039, 0.7755], ["O", 0.7924, 0.1805, 0.9086], ["Ta", 0.0092, 0.6754, 0.6541], ["O", 0.5209, 0.0248, 0.6323], ["Ta", 0.9454, 0.5566, 0.7713], ["O", 0.361, 0.1556, 0.6297], ["Ta", 0.6346, 0.3131, 0.8224], ["Ta", 0.9789, 0.3245, 0.817], ["O", 0.1928, 0.8234, 0.9613], ["Ga", 0.2308, 0.9583, 0.9354], ["O", 0.5127, 0.4097, 0.8164], ["Ta", 0.9262, 0.9213, 0.6963], ["O", 0.0118, 0.0569, 0.6294], ["O", 0.9583, 0.4707, 0.7296], ["O", 0.5249, 0.4887, 0.9545], ["Ga", 0.6003, 0.3273, 0.7601], ["O", 0.1467, 0.3398, 0.6305], ["Ga", 0.4324, 0.6818, 0.7019], ["O", 0.3318, 0.6509, 0.6274], ["O", 0.937, 0.2022, 0.8539], ["O", 0.162, 0.3183, 0.9611], ["Ga", 0.3132, 0.1212, 0.7847], ["O", 0.4078, 0.3143, 0.9044], ["O", 0.6862, 0.7333, 0.7778], ["Ga", 0.6929, 0.4926, 0.9467], ["Ga", 0.1828, 0.5138, 0.6499], ["Ga", 0.4932, 0.6561, 0.6457], ["O", 0.6547, 0.2965, 0.7269], ["Ga", 0.6882, 0.6512, 0.7441], ["O", 0.5064, 0.2003, 0.7889], ["Ta", 0.8981, 0.0172, 0.8316], ["O", 0.2632, 0.2522, 0.794], ["O", 0.0124, 0.4052, 0.9133], ["O", 0.7058, 0.3489, 0.9648], ["O", 0.999, 0.7859, 0.8645], ["O", 0.6645, 0.8158, 0.9652], ["Ga", 0.0982, 0.5028, 0.7059], ["Ta", 0.8349, 0.3153, 0.9368], ["Ta", 0.6516, 0.9972, 0.6593], ["O", 0.2763, 0.1235, 0.9581], ["O", 0.7258, 0.4094, 0.9158], ["Ta", 0.2361, 0.1908, 0.8779], ["O", 0.8326, 0.5997, 0.7432], ["O", 0.5326, 0.8506, 0.6832], ["O", 0.5391, 0.1121, 0.8363], ["O", 0.6291, 0.8389, 0.6312], ["O", 0.642, 0.3381, 0.6314], ["Ta", 0.6617, 0.5123, 0.6553], ["O", 0.9703, 0.4061, 0.7824], ["O", 0.9764, 0.8126, 0.6752], ["O", 0.1355, 0.8108, 0.6302], ["O", 0.828, 0.1504, 0.6342], ["O", 0.5169, 0.6325, 0.7283], ["O", 0.5491, 0.4589, 0.7545], ["O", 0.9809, 0.9954, 0.9622], ["O", 0.06, 0.3678, 0.6777], ["Ta", 0.2457, 0.1385, 0.7129], ["O", 0.8163, 0.8494, 0.9113], ["Ta", 0.5751, 0.7775, 0.7985], ["O", 0.2788, 0.3187, 0.7198], ["Ga", 0.4362, 0.4872, 0.9183], ["O", 0.7893, 0.807, 0.7201], ["O", 0.5178, 0.114, 0.895], ["Ta", 0.4032, 0.8238, 0.9402], ["O", 0.3125, 0.6576, 0.9632], ["O", 0.8282, 0.1888, 0.9633], ["O", 0.2685, 0.6045, 0.7245], ["O", 0.3503, 0.5598, 0.6727], ["O", 0.0657, 0.9861, 0.7246], ["Ga", 0.159, 0.47, 0.9408], ["Ga", 0.2858, 0.6466, 0.7635], ["O", 0.8323, 0.0204, 0.6776], ["Ta", 0.0886, 0.824, 0.8281], ["O", 0.3138, 0.8747, 0.9127], ["Ga", 0.3903, 0.4582, 0.7436], ["O", 0.8347, 0.6323, 0.6302], ["O", 0.1665, 0.4362, 0.824], ["O", 0.3088, 0.5409, 0.9175], ["O", 0.9588, 0.157, 0.8023], ["O", 0.8253, 0.6687, 0.9606], ["O", 0.9593, 0.9028, 0.8182], ["O", 0.816, 0.3322, 0.8298], ["O", 0.5361, 0.353, 0.6762], ["O", 0.9827, 0.6594, 0.8071], ["Ga", 0.9652, 0.8966, 0.8865], ["O", 0.5174, 0.868, 0.8675], ["Ta", 0.3502, 0.4197, 0.8145], ["Ta", 0.4917, 0.1786, 0.6572], ["O", 0.3458, 0.0961, 0.6857], ["O", 0.1234, 0.6381, 0.6784], ["O", 0.7861, 0.8894, 0.8631], ["O", 0.3163, 0.0915, 0.8658]]}, "structure_after_r2scan": {"lattice_angstrom": [[9.567, 5.524, 0.0], [-9.567, 5.524, 0.0], [0.0, 0.0, 47.385]], "sites_fractional": [["Ga", 0.0016, 0.5022, 0.5924], ["Ga", 0.167, 0.8341, 0.5917], ["Ga", 0.0029, 0.0067, 0.5922], ["Ga", 0.1686, 0.3351, 0.5913], ["Ga", 0.3329, 0.6682, 0.5894], ["Ga", 0.3367, 0.1669, 0.592], ["Ga", 0.5013, 0.4996, 0.5893], ["Ga", 0.6654, 0.837, 0.5921], ["Ga", 0.5004, 0.001, 0.5932], ["Ga", 0.666, 0.3346, 0.5925], ["Ga", 0.8348, 0.6669, 0.5913], ["Ga", 0.8332, 0.1676, 0.5938], ["N", 0.1655, 0.6679, 0.5776], ["N", 0.3341, 0.9986, 0.5787], ["N", 0.1717, 0.1698, 0.5785], ["N", 0.334, 0.4995, 0.5774], ["N", 0.5003, 0.8369, 0.5779], ["N", 0.5011, 0.3332, 0.5775], ["N", 0.6703, 0.6721, 0.5784], ["N", 0.8332, 0.0021, 0.5791], ["N", 0.6683, 0.1685, 0.5795], ["N", 0.834, 0.4994, 0.5785], ["N", 1.0, 0.8376, 0.5792], ["N", 0.9988, 0.3333, 0.5792], ["Ga", 0.166, 0.6667, 0.537], ["Ga", 0.3338, 0.9996, 0.5376], ["Ga", 0.1678, 0.1673, 0.5374], ["Ga", 0.333, 0.4994, 0.5367], ["Ga", 0.5003, 0.8346, 0.5372], ["Ga", 0.5001, 0.3327, 0.537], ["Ga", 0.6678, 0.6682, 0.5373], ["Ga", 0.8332, 0.0005, 0.5378], ["Ga", 0.6671, 0.1669, 0.5381], ["Ga", 0.8333, 0.4993, 0.5375], ["Ga", 1.0, 0.8342, 0.5377], ["Ga", 0.9991, 0.3331, 0.5378], ["N", 0.0, 0.5, 0.5238], ["N", 0.1667, 0.8333, 0.5238], ["N", 0.0, 0.0, 0.5238], ["N", 0.1667, 0.3333, 0.5238], ["N", 0.3333, 0.6667, 0.5238], ["N", 0.3333, 0.1667, 0.5238], ["N", 0.5, 0.5, 0.5238], ["N", 0.6667, 0.8333, 0.5238], ["N", 0.5, 0.0, 0.5238], ["N", 0.6667, 0.3333, 0.5238], ["N", 0.8333, 0.6667, 0.5238], ["N", 0.8333, 0.1667, 0.5238], ["Ga", 0.0, 0.5, 0.4825], ["Ga", 0.1667, 0.8333, 0.4825], ["Ga", 0.0, 0.0, 0.4825], ["Ga", 0.1667, 0.3333, 0.4825], ["Ga", 0.3333, 0.6667, 0.4825], ["Ga", 0.3333, 0.1667, 0.4825], ["Ga", 0.5, 0.5, 0.4825], ["Ga", 0.6667, 0.8333, 0.4825], ["Ga", 0.5, 0.0, 0.4825], ["Ga", 0.6667, 0.3333, 0.4825], ["Ga", 0.8333, 0.6667, 0.4825], ["Ga", 0.8333, 0.1667, 0.4825], ["N", 0.1667, 0.6667, 0.469], ["N", 0.3333, 1.0, 0.469], ["N", 0.1667, 0.1667, 0.469], ["N", 0.3333, 0.5, 0.469], ["N", 0.5, 0.8333, 0.469], ["N", 0.5, 0.3333, 0.469], ["N", 0.6667, 0.6667, 0.469], ["N", 0.8333, 1.0, 0.469], ["N", 0.6667, 0.1667, 0.469], ["N", 0.8333, 0.5, 0.469], ["N", 0.0, 0.8333, 0.469], ["N", 1.0, 0.3333, 0.469], ["Ga", 0.1667, 0.6667, 0.4277], ["Ga", 0.3333, 1.0, 0.4277], ["Ga", 0.1667, 0.1667, 0.4277], ["Ga", 0.3333, 0.5, 0.4277], ["Ga", 0.5, 0.8333, 0.4277], ["Ga", 0.5, 0.3333, 0.4277], ["Ga", 0.6667, 0.6667, 0.4277], ["Ga", 0.8333, 1.0, 0.4277], ["Ga", 0.6667, 0.1667, 0.4277], ["Ga", 0.8333, 0.5, 0.4277], ["Ga", 0.0, 0.8333, 0.4277], ["Ga", 1.0, 0.3333, 0.4277], ["N", 0.0, 0.5, 0.4142], ["N", 0.1667, 0.8333, 0.4142], ["N", 0.0, 0.0, 0.4142], ["N", 0.1667, 0.3333, 0.4142], ["N", 0.3333, 0.6667, 0.4142], ["N", 0.3333, 0.1667, 0.4142], ["N", 0.5, 0.5, 0.4142], ["N", 0.6667, 0.8333, 0.4142], ["N", 0.5, 0.0, 0.4142], ["N", 0.6667, 0.3333, 0.4142], ["N", 0.8333, 0.6667, 0.4142], ["N", 0.8333, 0.1667, 0.4142], ["Ga", 0.0, 0.5, 0.3729], ["Ga", 0.1667, 0.8333, 0.3729], ["Ga", 0.0, 0.0, 0.3729], ["Ga", 0.1667, 0.3333, 0.3729], ["Ga", 0.3333, 0.6667, 0.3729], ["Ga", 0.3333, 0.1667, 0.3729], ["Ga", 0.5, 0.5, 0.3729], ["Ga", 0.6667, 0.8333, 0.3729], ["Ga", 0.5, 0.0, 0.3729], ["Ga", 0.6667, 0.3333, 0.3729], ["Ga", 0.8333, 0.6667, 0.3729], ["Ga", 0.8333, 0.1667, 0.3729], ["N", 0.1667, 0.6667, 0.3594], ["N", 0.3333, 1.0, 0.3594], ["N", 0.1667, 0.1667, 0.3594], ["N", 0.3333, 0.5, 0.3594], ["N", 0.5, 0.8333, 0.3594], ["N", 0.5, 0.3333, 0.3594], ["N", 0.6667, 0.6667, 0.3594], ["N", 0.8333, 1.0, 0.3594], ["N", 0.6667, 0.1667, 0.3594], ["N", 0.8333, 0.5, 0.3594], ["N", 0.0, 0.8333, 0.3594], ["N", 1.0, 0.3333, 0.3594], ["H", 0.3333, 1.0, 0.3378], ["H", 0.1667, 0.1667, 0.3378], ["H", 0.3333, 0.5, 0.3378], ["H", 0.5, 0.8333, 0.3378], ["H", 0.6667, 0.6667, 0.3378], ["H", 0.6667, 0.1667, 0.3378], ["H", 0.8333, 0.5, 0.3378], ["H", 0.0, 0.8333, 0.3378], ["H", 1.0, 0.3333, 0.3378], ["Ga", 0.9996, 0.4972, 0.9998], ["Ga", 0.1672, 0.8309, 0.9991], ["Ga", 0.9974, 0.0007, 0.0014], ["Ga", 0.1647, 0.331, 0.0002], ["Ga", 0.3302, 0.6654, 0.0023], ["Ga", 0.3268, 0.1596, 0.9973], ["Ga", 0.5011, 0.5, 0.9964], ["Ga", 0.6639, 0.8307, 0.0023], ["Ga", 0.4987, 0.9975, 0.0018], ["Ga", 0.668, 0.3302, 0.0024], ["Ga", 0.8337, 0.6665, 0.0008], ["Ga", 0.8322, 0.1663, 0.0008], ["N", 0.1627, 0.664, 0.0142], ["N", 0.332, 1.0, 0.0134], ["N", 0.1665, 0.1658, 0.0134], ["N", 0.3357, 0.4981, 0.0122], ["N", 0.497, 0.8307, 0.0149], ["N", 0.4956, 0.3298, 0.011], ["N", 0.6637, 0.6596, 0.0139], ["N", 0.832, 0.0007, 0.0146], ["N", 0.6644, 0.163, 0.0146], ["N", 0.8357, 0.5014, 0.0141], ["N", 0.0005, 0.8337, 0.013], ["N", 0.0006, 0.3323, 0.0142], ["Ga", 0.1655, 0.6664, 0.0549], ["Ga", 0.3328, 0.0004, 0.0544], ["Ga", 0.1671, 0.1667, 0.0546], ["Ga", 0.3345, 0.4994, 0.0542], ["Ga", 0.4997, 0.8332, 0.0555], ["Ga", 0.4983, 0.3329, 0.0536], ["Ga", 0.6657, 0.6646, 0.0547], ["Ga", 0.8334, 0.0006, 0.0552], ["Ga", 0.6666, 0.1658, 0.0554], ["Ga", 0.8347, 0.501, 0.055], ["Ga", 0.0004, 0.8332, 0.0545], ["Ga", 0.0003, 0.3335, 0.0549], ["N", 0.0, 0.5, 0.0683], ["N", 0.1667, 0.8333, 0.0683], ["N", 0.0, 0.0, 0.0683], ["N", 0.1667, 0.3333, 0.0683], ["N", 0.3333, 0.6667, 0.0683], ["N", 0.3333, 0.1667, 0.0683], ["N", 0.5, 0.5, 0.0683], ["N", 0.6667, 0.8333, 0.0683], ["N", 0.5, 0.0, 0.0683], ["N", 0.6667, 0.3333, 0.0683], ["N", 0.8333, 0.6667, 0.0683], ["N", 0.8333, 0.1667, 0.0683], ["Ga", 0.0, 0.5, 0.1096], ["Ga", 0.1667, 0.8333, 0.1096], ["Ga", 0.0, 0.0, 0.1096], ["Ga", 0.1667, 0.3333, 0.1096], ["Ga", 0.3333, 0.6667, 0.1096], ["Ga", 0.3333, 0.1667, 0.1096], ["Ga", 0.5, 0.5, 0.1096], ["Ga", 0.6667, 0.8333, 0.1096], ["Ga", 0.5, 0.0, 0.1096], ["Ga", 0.6667, 0.3333, 0.1096], ["Ga", 0.8333, 0.6667, 0.1096], ["Ga", 0.8333, 0.1667, 0.1096], ["N", 0.1667, 0.6667, 0.1231], ["N", 0.3333, 1.0, 0.1231], ["N", 0.1667, 0.1667, 0.1231], ["N", 0.3333, 0.5, 0.1231], ["N", 0.5, 0.8333, 0.1231], ["N", 0.5, 0.3333, 0.1231], ["N", 0.6667, 0.6667, 0.1231], ["N", 0.8333, 1.0, 0.1231], ["N", 0.6667, 0.1667, 0.1231], ["N", 0.8333, 0.5, 0.1231], ["N", 0.0, 0.8333, 0.1231], ["N", 1.0, 0.3333, 0.1231], ["Ga", 0.1667, 0.6667, 0.1644], ["Ga", 0.3333, 1.0, 0.1644], ["Ga", 0.1667, 0.1667, 0.1644], ["Ga", 0.3333, 0.5, 0.1644], ["Ga", 0.5, 0.8333, 0.1644], ["Ga", 0.5, 0.3333, 0.1644], ["Ga", 0.6667, 0.6667, 0.1644], ["Ga", 0.8333, 1.0, 0.1644], ["Ga", 0.6667, 0.1667, 0.1644], ["Ga", 0.8333, 0.5, 0.1644], ["Ga", 0.0, 0.8333, 0.1644], ["Ga", 1.0, 0.3333, 0.1644], ["N", 0.0, 0.5, 0.1779], ["N", 0.1667, 0.8333, 0.1779], ["N", 0.0, 0.0, 0.1779], ["N", 0.1667, 0.3333, 0.1779], ["N", 0.3333, 0.6667, 0.1779], ["N", 0.3333, 0.1667, 0.1779], ["N", 0.5, 0.5, 0.1779], ["N", 0.6667, 0.8333, 0.1779], ["N", 0.5, 0.0, 0.1779], ["N", 0.6667, 0.3333, 0.1779], ["N", 0.8333, 0.6667, 0.1779], ["N", 0.8333, 0.1667, 0.1779], ["Ga", 0.0, 0.5, 0.2192], ["Ga", 0.1667, 0.8333, 0.2192], ["Ga", 0.0, 0.0, 0.2192], ["Ga", 0.1667, 0.3333, 0.2192], ["Ga", 0.3333, 0.6667, 0.2192], ["Ga", 0.3333, 0.1667, 0.2192], ["Ga", 0.5, 0.5, 0.2192], ["Ga", 0.6667, 0.8333, 0.2192], ["Ga", 0.5, 0.0, 0.2192], ["Ga", 0.6667, 0.3333, 0.2192], ["Ga", 0.8333, 0.6667, 0.2192], ["Ga", 0.8333, 0.1667, 0.2192], ["N", 0.1667, 0.6667, 0.2327], ["N", 0.3333, 1.0, 0.2327], ["N", 0.1667, 0.1667, 0.2327], ["N", 0.3333, 0.5, 0.2327], ["N", 0.5, 0.8333, 0.2327], ["N", 0.5, 0.3333, 0.2327], ["N", 0.6667, 0.6667, 0.2327], ["N", 0.8333, 1.0, 0.2327], ["N", 0.6667, 0.1667, 0.2327], ["N", 0.8333, 0.5, 0.2327], ["N", 0.0, 0.8333, 0.2327], ["N", 1.0, 0.3333, 0.2327], ["H", 0.3333, 1.0, 0.2543], ["H", 0.1667, 0.1667, 0.2543], ["H", 0.3333, 0.5, 0.2543], ["H", 0.5, 0.8333, 0.2543], ["H", 0.6667, 0.6667, 0.2543], ["H", 0.6667, 0.1667, 0.2543], ["H", 0.8333, 0.5, 0.2543], ["H", 0.0, 0.8333, 0.2543], ["H", 1.0, 0.3333, 0.2543], ["O", 0.5622, 0.6231, 0.8919], ["O", 0.481, 0.6387, 0.8232], ["Ga", 0.1295, 0.1521, 0.9421], ["Ga", 0.8081, 0.4623, 0.7147], ["O", 0.1165, 0.2315, 0.9072], ["O", 0.099, 0.1306, 0.6825], ["O", 0.0547, 0.065, 0.8633], ["O", 0.566, 0.8553, 0.9201], ["O", 0.0266, 0.5261, 0.6312], ["Ga", 0.9704, 0.2535, 0.8912], ["O", 0.1482, 0.6796, 0.7668], ["O", 0.6424, 0.6532, 0.6708], ["O", 0.7526, 0.4361, 0.7879], ["O", 0.717, 0.9499, 0.8156], ["O", 0.6342, 0.3798, 0.859], ["Ta", 0.4354, 0.9951, 0.864], ["O", 0.005, 0.4766, 0.9609], ["O", 0.4604, 0.8071, 0.7754], ["Ta", 0.63, 0.811, 0.8866], ["O", 0.294, 0.3369, 0.8521], ["Ga", 0.5727, 0.3036, 0.8929], ["O", 0.3342, 0.1286, 0.7456], ["Ga", 0.818, 0.8402, 0.9489], ["O", 0.1295, 0.0097, 0.9129], ["O", 0.4863, 0.9745, 0.9631], ["O", 0.6336, 0.1393, 0.6762], ["Ta", 0.0123, 0.1875, 0.6546], ["O", 0.5267, 0.5199, 0.6276], ["O", 0.2639, 0.8551, 0.8462], ["O", 0.83, 0.5327, 0.6785], ["O", 0.2125, 0.9685, 0.8018], ["O", 0.3355, 0.5143, 0.7755], ["O", 0.7968, 0.192, 0.908], ["Ta", 0.0148, 0.6789, 0.6543], ["O", 0.5243, 0.0261, 0.6323], ["Ta", 0.9545, 0.5646, 0.7715], ["O", 0.3647, 0.1588, 0.6297], ["Ta", 0.6421, 0.3219, 0.8226], ["Ta", 0.9874, 0.3342, 0.8171], ["O", 0.1864, 0.8247, 0.9611], ["Ga", 0.2342, 0.9616, 0.9354], ["O", 0.5208, 0.4176, 0.8165], ["Ta", 0.9339, 0.9263, 0.6965], ["O", 0.0174, 0.061, 0.6294], ["O", 0.9695, 0.4788, 0.7298], ["O", 0.5243, 0.493, 0.9545], ["Ga", 0.6105, 0.332, 0.7602], ["O", 0.1502, 0.3433, 0.6303], ["Ga", 0.4397, 0.6856, 0.7021], ["O", 0.3371, 0.6531, 0.6273], ["O", 0.9439, 0.2117, 0.8539], ["O", 0.1647, 0.3234, 0.9608], ["Ga", 0.3222, 0.1305, 0.7845], ["O", 0.4103, 0.3208, 0.9043], ["O", 0.6926, 0.7359, 0.7777], ["Ga", 0.6925, 0.4973, 0.9466], ["Ga", 0.1878, 0.5177, 0.65], ["Ga", 0.499, 0.6592, 0.646], ["O", 0.6687, 0.3015, 0.7274], ["Ga", 0.6954, 0.6554, 0.7439], ["O", 0.515, 0.2072, 0.7893], ["Ta", 0.9033, 0.0261, 0.8315], ["O", 0.2741, 0.2635, 0.793], ["O", 0.0173, 0.4114, 0.9136], ["O", 0.7046, 0.3532, 0.9646], ["O", 0.005, 0.794, 0.8641], ["O", 0.6631, 0.8192, 0.9649], ["Ga", 0.1076, 0.5077, 0.7059], ["Ta", 0.8378, 0.323, 0.9369], ["Ta", 0.657, 0.9998, 0.6593], ["O", 0.2781, 0.1266, 0.9583], ["O", 0.729, 0.4172, 0.9157], ["Ta", 0.2402, 0.1975, 0.8779], ["O", 0.8428, 0.607, 0.7432], ["O", 0.5385, 0.853, 0.6829], ["O", 0.5453, 0.1208, 0.8369], ["O", 0.6342, 0.8415, 0.631], ["O", 0.6461, 0.3405, 0.6313], ["Ta", 0.6677, 0.5145, 0.6556], ["O", 0.9776, 0.4125, 0.7822], ["O", 0.9826, 0.8163, 0.6754], ["O", 0.1398, 0.8134, 0.6301], ["O", 0.8319, 0.1522, 0.634], ["O", 0.5244, 0.6358, 0.7281], ["O", 0.5584, 0.4617, 0.7533], ["O", 0.9806, 0.0015, 0.962], ["O", 0.0654, 0.3714, 0.6777], ["Ta", 0.2526, 0.144, 0.7131], ["O", 0.8185, 0.8526, 0.911], ["Ta", 0.5837, 0.7832, 0.7982], ["O", 0.2845, 0.3239, 0.7199], ["Ga", 0.4366, 0.4935, 0.918], ["O", 0.7971, 0.8111, 0.7201], ["O", 0.5178, 0.12, 0.8955], ["Ta", 0.4065, 0.824, 0.9395], ["O", 0.3125, 0.6606, 0.9634], ["O", 0.8286, 0.1933, 0.9629], ["O", 0.2768, 0.6119, 0.7246], ["O", 0.3558, 0.5634, 0.6728], ["O", 0.0742, 0.991, 0.7247], ["Ga", 0.1624, 0.4774, 0.9409], ["Ga", 0.2966, 0.6555, 0.7635], ["O", 0.8381, 0.0238, 0.6772], ["Ta", 0.0948, 0.8337, 0.8278], ["O", 0.3165, 0.8775, 0.9128], ["Ga", 0.3985, 0.4615, 0.7438], ["O", 0.84, 0.6351, 0.6302], ["O", 0.1754, 0.446, 0.8235], ["O", 0.3139, 0.5543, 0.9177], ["O", 0.9663, 0.167, 0.8024], ["O", 0.8241, 0.6733, 0.9606], ["O", 0.9663, 0.9132, 0.8182], ["O", 0.8234, 0.3408, 0.8296], ["O", 0.5423, 0.355, 0.6765], ["O", 0.9898, 0.6677, 0.8072], ["Ga", 0.9697, 0.9024, 0.8866], ["O", 0.5199, 0.8735, 0.8671], ["Ta", 0.3587, 0.4286, 0.8144], ["Ta", 0.4957, 0.1807, 0.6571], ["O", 0.3506, 0.0995, 0.6857], ["O", 0.1309, 0.6422, 0.6783], ["O", 0.7889, 0.8983, 0.8629], ["O", 0.3186, 0.0966, 0.8656]]}, "definitions": "The barrier for holes is the channel's valence edge less the insulator's, and that for electrons is the insulator's conduction edge less the channel's. By our own rule, the glass's valence edge passes over one filled level for every 20 anions, which in oxides usually puts it 0.2 to 0.7 eV under the highest, and with nitrogen can put it further. Its conduction edge passes over up to as many empty levels that are spread over fewer than ten atoms.", "run_times": ["r²SCAN and HSE06 on the channel's crystal (4 atoms): 11 s on 16 vCPUs (Intel Xeon).", "melt, quench and vibrations of the glass with PET-MAD, 6 runs (108 atoms): 844 to 2,031 s each on 4 vCPUs (AMD EPYC, Intel Xeon).", "r²SCAN relaxation of the glass in the DFT code, 6 runs (108 atoms): 240 to 804 s each on 16 vCPUs (Intel Xeon).", "levels of the glass in the DFT code, once with HSE06 and twice with dielectric-dependent PBE0, 6 runs (108 atoms): 446 to 953 s each on 16 vCPUs (Intel Xeon).", "melt and quench of the insulator on the channel with PET-MAD, 10 runs (291 atoms): 740 to 1,385 s each on 16 vCPUs (AMD EPYC, Intel Xeon).", "r²SCAN relaxation of the stack in the DFT code, 10 runs (381 atoms): 376 to 1,028 s each on 16 vCPUs (AMD EPYC, Intel Xeon)."]}